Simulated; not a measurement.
{"material": "amorphous Sn₅₂In₂₀W₁₈Zn₁₀ oxide", "nominal_atomic_percent": {"In": 6.71, "O": 66.44, "Sn": 17.45, "W": 6.04, "Zn": 3.36}, "how_its_cells_were_made": "The learned potential PET-MAD-S 1.6 cooled 6 melts of about 99 atoms (starting temperature 3200 to 3800 K) at 69 to 84 K/ps, with its pressure corrected to DFT's, to 45% of their starting temperature, and then to 300 K in a few ps. VASP, in r²SCAN+rVV10 without spin, then relaxed each glass's atoms and volume at 0 K. Springs kept the hot anions from pairing. So fast a quench leaves more disorder than a real glass has, and the composition may really crystallise or unmix.", "cell": "Number 3 of 6. One cell's values scatter about the glass's.", "atoms_in_the_cell": {"In": 8, "O": 67, "Sn": 17, "W": 6, "Zn": 3}, "structure": {"method": "A learned potential's quench, last relaxed in r²SCAN+rVV10 by our DFT code.", "cubic_cell_side_angstrom": 11.03, "positions_angstrom": {"In": [[3.66, 5.01, 4.49], [8.22, 3.28, 6.72], [5.61, 10.62, 9.74], [2.32, 2.39, 10.19], [8.91, 0.29, 4.15], [6.88, 3.23, 3.71], [6.94, 6.44, 5.38], [0.53, 2.44, 2.65]], "O": [[6.98, 1.29, 10.5], [1.2, 7.4, 0.55], [3.68, 5.73, 2.56], [4.61, 0.01, 7.92], [1.71, 9.27, 9.26], [10.93, 4.25, 1.6], [5.98, 10.3, 0.9], [10.04, 10.39, 8.07], [1.02, 4.22, 9.65], [8.35, 4.63, 2.77], [1.49, 9.37, 2.77], [7.46, 1.62, 5.04], [7.26, 9.4, 9.35], [3.44, 4.03, 0.22], [1.57, 5.58, 4.97], [10.0, 6.83, 2.34], [4.91, 8.72, 2.98], [4.85, 3.4, 3.33], [3.46, 2.87, 8.48], [5.77, 3.83, 9.4], [4.3, 6.84, 0.21], [1.1, 0.96, 9.01], [10.49, 4.53, 6.65], [4.97, 5.52, 7.62], [9.79, 9.48, 2.93], [10.72, 0.4, 5.18], [2.56, 8.64, 5.0], [0.66, 10.43, 0.67], [2.24, 4.77, 7.18], [2.16, 3.4, 3.93], [0.44, 6.72, 7.76], [9.09, 7.77, 8.44], [6.19, 2.43, 7.29], [6.7, 7.79, 7.02], [7.31, 10.5, 3.07], [4.26, 3.66, 5.97], [6.65, 6.66, 9.71], [1.82, 0.76, 3.59], [6.97, 2.04, 2.01], [9.86, 8.93, 10.88], [7.35, 7.82, 3.66], [4.92, 6.61, 4.94], [7.35, 0.07, 7.52], [10.59, 3.38, 4.32], [3.89, 8.18, 7.05], [7.16, 4.4, 5.36], [1.67, 10.59, 6.61], [9.0, 6.61, 5.57], [4.12, 0.88, 5.44], [9.53, 1.99, 7.54], [8.89, 6.06, 10.97], [8.29, 4.73, 8.26], [4.16, 1.13, 10.57], [9.62, 0.85, 10.38], [8.65, 3.68, 0.24], [3.44, 9.71, 0.67], [1.27, 2.45, 6.36], [0.05, 8.43, 5.15], [2.86, 6.58, 9.25], [4.4, 8.81, 9.45], [6.17, 4.86, 0.93], [5.87, 9.84, 5.44], [8.63, 9.59, 5.51], [9.66, 1.47, 2.42], [4.13, 0.82, 2.43], [7.32, 8.07, 1.06], [1.76, 1.81, 1.09]], "Sn": [[11.03, 8.66, 1.54], [3.55, 1.97, 4.0], [1.14, 10.06, 4.64], [11.01, 10.42, 9.86], [5.45, 1.26, 1.01], [0.15, 0.9, 7.14], [5.89, 0.61, 6.27], [5.28, 7.33, 8.36], [2.35, 10.95, 1.69], [8.57, 1.73, 0.75], [7.38, 4.77, 10.05], [8.22, 7.92, 10.28], [4.5, 8.55, 5.03], [2.8, 8.17, 10.71], [9.29, 8.1, 4.31], [3.04, 9.84, 7.87], [8.18, 9.26, 7.42]], "W": [[6.53, 9.11, 2.32], [4.42, 5.27, 1.02], [1.56, 5.55, 8.58], [9.47, 5.23, 1.57], [0.71, 3.97, 5.55], [4.84, 3.67, 7.74]], "Zn": [[8.44, 0.97, 8.84], [1.33, 7.26, 5.86], [9.47, 6.15, 7.46]]}}, "density": {"method": "The volume that VASP's r²SCAN+rVV10 gave after the learned potential's quench.", "known_error": "It was 4% from the measured density (root mean square) in 45 oxide glasses and dense films.", "g_per_cm3": 6.57}, "thermal_conductivity": {"method": "Calculated by the harmonic theory of Allen and Feldman, in r²SCAN+rVV10 without spin, by our plane-wave PAW DFT code. That relaxed the cell's atoms again at its volume, to 0.003 eV/Å, and found its force constants by perturbation theory, at 500 eV and Γ. They were interpolated to 4×4×4 wavevectors, with the long-ranged forces of the Born charges. A mode's diffusivity sums its couplings to the others by the heat flux, and we gave that sum's delta function a Gaussian's standard deviation of 0.99 meV, which is four spacings of the lower half of the modes. The modes have Bose–Einstein statistics, and the structure is frozen at every temperature. Anharmonicity, the long free paths of sound waves, any electrons' heat and a film's interfaces are left out.", "known_error": "It usually reads low, and it failed its check on films. For about 55 bulk oxide glasses at room temperature, it gave a median 0.8 of the measured value, and 0.65 to 1.1 for eight in ten. About a quarter of those were measured as diffusivities, which we multiplied by our own heat capacities. For 19 oxide and nitride films the median was 0.8 too, but that range was 0.5 to 1.6, and it predicted the changes between one laboratory's films no better than assuming none. In–Zn and In–Ga–Zn oxides read 0.45 to 0.75, and no oxide of Hf or Zr could be checked. Other temperatures are nearly unchecked, and the cold values can be much lower still, as Si₃N₄'s was at 100 K.", "at_300_k_w_per_m_k": 0.701, "along_x_y_and_z_at_300_k_w_per_m_k": [0.657, 0.666, 0.78], "by_temperature_w_per_m_k": {"100 K": 0.402, "150 K": 0.524, "200 K": 0.605, "250 K": 0.661, "300 K": 0.701, "400 K": 0.751, "500 K": 0.779, "600 K": 0.796}}, "dielectric_response": {"method": "Perturbation theory in r²SCAN+rVV10 by our DFT code, on a shifted 2×2×2 mesh, with the ions' part from the harmonic modes at Γ. One soft mode can dominate that part in a cell.", "known_error": "These weren't themselves checked against measurements. In 356 oxide cells both constants were a median 2% above those of a method in VASP, whose static constant erred by about 25% against measured oxides. That one was 1.6 to 1.8 times too high for five of nine films with much La or Zr, and only 0.4 to 0.6 of the four highest measured constants, those of Nb₂O₅, SrTa₂O₆, LaLuO₃ and a bismuth borate.", "electronic_dielectric_constant": 4.11, "static_dielectric_constant": 15.2, "mean_born_charges_e": {"In": 3.58, "O": -2.04, "Sn": 4.16, "W": 5.05, "Zn": 2.3}}, "run_times": ["r²SCAN+rVV10 relaxation, perturbation theory with a field and Allen–Feldman sums in our DFT code (101 atoms): 644 s on 16 vCPUs (AMD EPYC)."]}